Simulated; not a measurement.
{"material": "amorphous Ge₅Se₈₁S₁₄", "family": "infrared chalcogenide glasses", "design": {"base": "Se", "second": "Ge", "second_percent": 5, "third": "S", "third_percent": 14, "fourth": null, "fourth_percent": 0}, "nominal_atomic_percent": {"Ge": 5.0, "S": 14.0, "Se": 81.0}, "method": "A learned potential (a NEP) cooled 6 melts of about 100 atoms (starting temperature 1200 K) at 0.7 K/ps, under 0.3 GPa, and another, PET-MAD, annealed them. r²SCAN+rVV10 then relaxed each glass's atoms and volume at 0 K. The melts were cooled under a load, which was chosen to bring six trial glasses near their measured densities. So fast a quench leaves more disorder than a real glass has, and the composition may really crystallise or unmix. VASP then calculated the cells in r²SCAN+rVV10 at one k-point, without spin. A cell counts as relaxed if no force is over 0.15 eV/Å. A learned potential proposes how the ions follow a strain or a field, and directions in which it slides are pinned. That can leave one cell's modulus a fifth too high. The moduli are Voigt's averages, an upper bound. Neighbours are counted within 0.4 Å of the sum of their covalent radii but not across four-membered rings, and their means are over the atoms. The mean bond length averages each kind of bond's median. The formation energy is from the elements' crystals and molecules, whose runs had their own cutoff and k-meshes, with no correction. The electrons' responses are plain r²SCAN's. The spectrum is of independent electrons on a finer mesh, with the empty bands raised by HSE06's shift. Tauc's line is fitted where α is 100,000 to 400,000 per cm. The index is at 1550 nm, from that spectrum alone. The index leaves out the defects' absorption, below the Tauc gap or under 0.25 eV in r²SCAN. A nearly gapless cell's index can be a fifth from the others'.", "check_against_measurements": {"summary": "Against measurements on chalcogenide films and glasses, this method's mean error, and its root-mean-square error in a change, were: density 3% low and 4% (32 cases, and 1 with no value); Young's modulus 14% low and 20% (32 cases); index 7% high and 11% (18 cases); dielectric constant κ 4% high and 24% (8 cases, and 2 with no value); Tauc gap 22% low and 29% (27 cases). Over amorphous materials of all sorts, they were 1% high and 2% for 50 bond lengths, and 1% high and 13% for 53 coordination numbers. Between like materials the Tauc gap did no better than predicting no change. There were too few cases to judge dielectric constant κ. No formation energy or thermal conductivity was compared.", "properties": {"density": {"bar": "met", "least_change_taken_as_resolved": "10%"}, "Young's modulus": {"bar": "missed, with an error in a change of 20%, against a bar of 13% and 44% for predicting no change", "least_change_taken_as_resolved": "22%"}, "refractive index": {"bar": "missed, with an error in a change of 11%, against a bar of 3.5% and 22% for predicting no change", "least_change_taken_as_resolved": "13%"}, "mean bond length": {"bar": "missed, with an error in a change of 2.7% among films, against a bar of 2% and 22% for predicting no change", "least_change_taken_as_resolved": "4%"}, "mean coordination number": {"bar": "missed, with an error in a change of 13% (15% among films), against a bar of 10% and 69% for predicting no change", "least_change_taken_as_resolved": "17%"}}, "failed": {"Tauc gap, between like materials": "an error in a change of 29%, against a bar of 9% and 24% for predicting no change"}}, "remarks": ["Tauc's line is fitted to the cells' mean r²SCAN spectrum of independent electrons, raised by that much, where α is 100,000 to 400,000 cm⁻¹."], "density_g_per_cm3": {"mean": 3.939, "standard_error": 0.016, "cells": 6}, "youngs_modulus_gpa": {"mean": 11.659, "standard_error": 0.199, "cells": 4}, "refractive_index": {"mean": 2.549, "standard_error": 0.022, "cells": 4}, "static_dielectric_constant": {"mean": 8.2, "standard_error": 0.498, "cells": 4}, "tauc_gap_ev": {"mean": 1.555, "standard_error": 0.019, "cells": 4}, "mean_coordination": {"mean": 2.103, "standard_error": 0.003, "cells": 6}, "mean_bond_length_angstrom": {"mean": 2.324, "standard_error": 0.002, "cells": 6}, "formation_energy_ev_per_atom": {"mean": 0.049, "standard_error": 0.001, "cells": 6}, "reuss_lower_bound_on_youngs_modulus_gpa": 10.292, "neighbours": {"Ge": {"S": {"number": 1.267, "median_distance_angstrom": 2.252}, "Se": {"number": 2.767, "median_distance_angstrom": 2.391}}, "S": {"Ge": {"number": 0.452, "median_distance_angstrom": 2.252}, "S": {"number": 0.238, "median_distance_angstrom": 2.041}, "Se": {"number": 1.31, "median_distance_angstrom": 2.211}}, "Se": {"Ge": {"number": 0.171, "median_distance_angstrom": 2.391}, "S": {"number": 0.226, "median_distance_angstrom": 2.211}, "Se": {"number": 1.605, "median_distance_angstrom": 2.355}}}, "spectrum": {"note": "Near and below the gap it includes the defect states that so fast a quench leaves.", "photon_energy_ev": [0.6, 1.1, 1.6, 2.1, 2.6, 3.1, 3.6, 4.1, 4.6], "epsilon_2": [0.0, 0.0, 0.12, 1.442, 4.227, 6.158, 7.128, 7.43, 6.719]}, "notes_on_the_results": {"remarks": ["Cell 1 gave no elastic constants. They came out unstable, which this method's noise can cause.", "Cell 2 gave no elastic constants. They came out unstable, which this method's noise can cause.", "HSE06's highest filled and lowest empty levels at Γ, which may be a defect's, lie 1.47, 1.94, 1.89, 1.66 eV apart in the cells. It puts the six levels on each side of the gap 0.62 eV further apart, on average, than r²SCAN does.", "The cells' own indices are 2.599, 2.497, 2.530, 2.570, and those cells' mean density is 3.954 g/cm³."]}, "run_times": ["melt and quench on a learned NEP in LAMMPS, and an anneal on PET-MAD-S 1.6, 6 runs (100 atoms): 1,401 to 1,652 s each on 4 vCPUs (AMD EPYC).", "r²SCAN+rVV10 relaxation in VASP, 6 runs (100 atoms): 949 to 3,535 s each on 16 vCPUs (AMD EPYC).", "r²SCAN response to a field in VASP, 4 runs (100 atoms): 1,326 to 3,367 s each on 16 vCPUs (AMD EPYC, Intel Xeon).", "r²SCAN+rVV10 force constants in VASP, 4 runs (100 atoms): 796 to 1,245 s each on 16 vCPUs (AMD EPYC, Intel Xeon).", "r²SCAN+rVV10 elastic constants in VASP, with no result, 2 runs: 1,496 to 1,922 s each on 16 vCPUs (AMD EPYC).", "HSE06 levels in VASP, 4 runs (100 atoms): 222 to 381 s each on 16 vCPUs (AMD EPYC, Intel Xeon).", "r²SCAN optical spectrum in VASP, 4 runs (100 atoms): 582 to 1,056 s each on 16 vCPUs (AMD EPYC).", "r²SCAN+rVV10 elastic constants in VASP, 4 runs (100 atoms): 1,508 to 2,652 s each on 16 vCPUs (AMD EPYC)."]}